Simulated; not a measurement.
{"kind": "the pinning of a ferroelectric domain wall by a point defect", "material": "AlN", "phase": "wurtzite (P6₃mc), whose non-polar parent has flat hexagonal layers. That phase is assumed, and needn't be the stable one, nor switch in practice", "condition": "on its own relaxed lattice", "wall": "180° wall on (11-20), the armchair inversion boundary", "defect": "O in place of N, with a charge of +1", "site": "at (0.667, 0.333, 0) of the non-polar parent's cell", "method": "Plane-wave PAW DFT at 0 K, with no applied field and no zero-point energy, in our DFT code, whose builds are named with the runs below. The main method is r²SCAN+rVV10, on whose forces the structures were relaxed. The periodic cell has 240 sites and two walls, and is 23 Å long. Its vectors are held at the clean cell's, midway through a step. The defect repeats every 9.9 Å along the wall, one to 107 Å², and every energy is for that area. A uniform background balances its charge, with no correction. Its images make a charged sheet, whose field can attract a wall that is more polarisable than a domain. One wall was put at 6 places, 1.6 Å apart. At each, the defect began on its own site, wherever the switching had carried that, and its diffusion wasn't searched. Deep in a domain the defect lies 7.0 Å or more from either wall. Each time DFT relaxed it, the learned potential PET-MAD then relaxed 11 shaken copies, and DFT tried the lowest other forms that it found, and those from the wall's other places, if any. A wall's stated distance leaves out any slide or lean of under a fifth of a step. At its lowest place, the host's moves and any empty site count from a clean cell whose wall lies only about there, which can shift them by 0.1 Å or more. A climbing elastic band joins each place to the next. It began on the clean wall's path, and on another too where PET-MAD found a lower one from other orders of the moving rows. The wall was held flat, so that all the rows of atoms in one plane reverse together, and PET-MAD proposed the band's steps. A wall that moves row by row meets lower barriers. The values in r²SCAN, PBEsol, LDA and HSE06 are single points on the main method's structures, stretched to each one's own lattice, which tend to agree better than separate relaxations would. Our DFT code's energies are on a shifted 2×2×1 k-mesh, at a cutoff of 540 eV (510 in HSE06). Its search for lower electronic states was on for each of those points, which were closed shells, without spin.", "numerical_checks": "For 55 cases in AlN, GaN and ZnO, a cell of 1.5 or 2 times the area, with longer columns, changed 54 bindings by 0.012 eV on average (7% of their mean size, and 0.15 eV at most, though some under 0.04 eV rose by half or more), and one by 0.22 eV, or 46% (GaN's N vacancy with a charge of +3, which took another form in the wider cell). But the barrier through the defect, less the clean wall's, fell in 46 of the 47 that have one, on average by about 100% of its mean size, and in nine enough to change its sign. For three defects in PbTiO₃, at 2.25 times the area, those two changes were 27% and 87%. For six at HfO₂'s Pbca wall, at twice the area, they were 7% and 104%, and for a charged vacancy the second changed sign. At another of HfO₂'s (010) walls three bindings fell by 8 to 38%, most for a charged vacancy that had held the wall partway through a step. So barriers, and such bindings, hold only for the cell that is named. Other walls of fluorites, and the niobates, hadn't been compared so. In 16 cases VASP's bindings on the same structures differed by 4% on average. Three times as many shaken copies changed none of 15 defects in AlN, HfO₂ and PbTiO₃ by over 1 meV, but shakes can miss a lower form altogether. Only fluorites can have had such starts, and the method says if they did. ", "series": ["The 180° wall on (11-20), the armchair inversion boundary, in AlN, on its own relaxed lattice, with a defect at (0.667, 0.333, 0) of the non-polar parent's cell, in a supercell of 240 sites, changing the defect"], "lab_check": "No measured barrier or binding energy was found, nor any directly measured wall energy, so those are unchecked. The main method met five of six marks on walls' structure and gap, which were set beforehand. At GaN's (10-10) wall one domain's Ga layers lie 7.5 pm along c from the other's N layers, against a measured 8 ± 1 (7% less), and the wall expands by 4.7 pm, against 0 ± 4, which is the miss (1.7% of the planes' spacing; Labat et al., doi:10.1021/acsnano.5b03857). That plane is lower than (11-20), as is seen. The gap there is unchanged within 0.4%, where luminescence suggests a fall of 0.55% (arXiv:1607.04036). That met its mark only barely, so small changes of a gap shouldn't be trusted. In GaN with 31% Sc, the steps between facing columns are 2% larger for the metals, and 15% smaller for N, than those imaged in a film that its authors modelled at that share (arXiv:2312.08645).", "frame": "The wall lies in the xy plane, with the domain A above it and B below, and a step moves it upwards, so that B grows. From the non-polar parent, A's cations are shifted against its anions towards +x, and B's towards −x, and at a 90° wall both towards +z as well. A row is a line of atoms along x.", "meanings": "The binding energy is how far the lowest of the wall's places lies below the defect deep in the domain that it prefers. It's about zero or negative for a defect that repels the wall. The highest climb is the largest rise from any place to a later one as the wall passes, where steps beyond those calculated are taken to have the clean barrier.", "binding_energy_eV": {"r²SCAN+rVV10": 0.109, "r²SCAN": 0.108, "PBEsol": 0.109, "LDA": 0.11, "HSE06": 0.114}, "energy_deep_in_B_less_that_deep_in_A_eV": {"r²SCAN+rVV10": 0.0, "r²SCAN": 0.0, "PBEsol": 0.0, "LDA": 0.0, "HSE06": 0.0}, "clean_wall's_barrier_eV": {"r²SCAN+rVV10": 2.042, "r²SCAN": 2.048, "PBEsol": 1.873, "LDA": 1.946, "HSE06": 2.017}, "barrier_of_the_step_through_the_defect_upwards_and_downwards_eV": {"r²SCAN+rVV10": [1.97, 1.97], "r²SCAN": [1.979, 1.979], "PBEsol": [1.799, 1.799], "LDA": [1.87, 1.869], "HSE06": [1.946, 1.946]}, "highest_climb_to_pass_the_defect_upwards_and_downwards_eV": {"r²SCAN+rVV10": [2.151, 2.151], "r²SCAN": [2.156, 2.156], "PBEsol": [1.982, 1.982], "LDA": [2.055, 2.055], "HSE06": [2.131, 2.131]}, "agreement": "The methods agree on the sign of the defect's binding energy to the wall, and span 5% of the largest value. The methods agree on the sign of the barrier of the step through the defect, as the mean of its two directions, less the clean wall's, and span 9% of the largest value. The methods agree on the sign of the highest climb to pass the defect, in the harder direction, less the clean wall's barrier, and span 5% of the largest value.", "as_the_wall_passes": {"states": ["defect deep in A", "wall 3.9 Å below the defect", "top of band 1", "wall 2.3 Å below the defect", "top of band 2", "wall 0.8 Å below the defect", "top of band 3", "wall 0.8 Å above the defect", "top of band 4", "wall 2.3 Å above the defect", "top of band 5", "wall 3.9 Å above the defect", "defect deep in B"], "energies_eV": {"r²SCAN+rVV10": [0.0, -0.009, 2.04, 0.027, 1.983, -0.109, 1.861, -0.109, 1.983, 0.027, 2.041, -0.009, 0.0], "r²SCAN": [0.0, -0.009, 2.046, 0.028, 1.991, -0.108, 1.871, -0.108, 1.991, 0.028, 2.046, -0.009, 0.0], "PBEsol": [0.0, -0.007, 1.872, 0.024, 1.812, -0.109, 1.691, -0.108, 1.812, 0.024, 1.872, -0.007, 0.0], "LDA": [0.0, -0.007, 1.944, 0.025, 1.881, -0.11, 1.76, -0.109, 1.881, 0.025, 1.945, -0.007, 0.0], "HSE06": [0.0, -0.008, 2.015, 0.026, 1.959, -0.114, 1.832, -0.114, 1.959, 0.026, 2.015, -0.008, 0.0]}}, "in_r²SCAN+rVV10": {"clean_wall_energy_mJ_per_m2": 299, "single_domain": {"lattice_Å": {"a": 3.104, "c": 4.973}, "change_of_polarisation_as_the_wall_passes_by_Berry_phases_µC_per_cm2": 269.7}, "deep_in_A": {"O in place of N": {"distances_to_the_nearest_counter_ions_Å": [1.95, 1.95, 1.95, 1.97, 3.11], "Bader_charge": -1.8}, "furthest_move_of_a_host_atom": "Al, by 0.07 Å"}, "deep_in_B": {"O in place of N": {"distances_to_the_nearest_counter_ions_Å": [1.95, 1.95, 1.95, 1.97, 3.11], "Bader_charge": -1.8}, "furthest_move_of_a_host_atom": "Al, by 0.07 Å"}, "at_the_lowest_of_the_wall's_places": {"O in place of N": {"distances_to_the_nearest_counter_ions_Å": [1.9, 1.93, 1.94, 2.0, 3.12], "Bader_charge": -1.8}, "furthest_move_of_a_host_atom": "Al, by 0.11 Å"}}, "from_the_last_filled_level_to_the_first_empty_one_on_the_k-mesh_deep_in_A_deep_in_B_and_at_the_lowest_place_eV": {"about": "The charged sheet bends the bands across this cell, which can narrow these by 1 eV or more, and in a squat cell its images can widen them. So they're neither the crystal's gap nor a lone defect's level.", "r²SCAN+rVV10": [5.07, 5.07, 5.02], "HSE06": [5.83, 5.83, 5.78], "with_the_walls_and_no_defect": {"r²SCAN+rVV10": 5.43, "HSE06": 6.19}}, "structure_in_r²SCAN+rVV10": {"about": "The atoms within 3.9 Å of the defect at the lowest of the wall's places, in Å from it.", "atoms": ["O 0.000 0.000 0.000", "Al 0.592 -1.801 0.001", "Al 0.618 0.937 1.566", "Al -0.095 0.954 -1.692", "Al -2.004 0.002 -0.014", "N -1.972 0.909 -1.624", "N -2.436 -1.772 -0.017", "N -2.461 0.913 1.520", "N 2.481 -1.746 -0.005", "N 2.483 0.905 1.503", "N 0.011 0.008 3.053", "N 0.005 -2.663 1.523", "N 0.007 2.686 1.508", "Al 3.119 -0.008 -0.002", "N 0.480 -2.667 -1.634", "N 0.494 2.683 -1.626", "N 0.506 0.004 -3.153", "N 2.976 0.913 -1.628", "Al -1.887 -2.682 1.530", "Al 0.607 -1.784 3.089", "Al -1.890 0.006 3.086", "Al -1.886 2.710 1.521", "Al -0.096 -1.783 -3.182", "Al 0.599 3.629 -0.004"]}, "run_times": ["r²SCAN+rVV10 relaxation of the unit cell in our DFT code, with starts or steps proposed by the learned potential PET-MAD, and its Berry phases (4 atoms): 26 s on 8 vCPUs (AMD EPYC).", "r²SCAN+rVV10 relaxations and elastic bands of a clean wall in our DFT code, with starts or steps proposed by the learned potential PET-MAD (60 atoms): 322 s on 8 vCPUs (AMD EPYC).", "r²SCAN+rVV10 single points in our DFT code, with a search for lower electronic states (60 atoms): 61 s on 8 vCPUs (AMD EPYC).", "r²SCAN+rVV10 relaxations and elastic bands of the clean wall in the defect's cell, in our DFT code, with starts or steps proposed by the learned potential PET-MAD (240 atoms): 3,493 s on 16 vCPUs (AMD EPYC).", "r²SCAN+rVV10 relaxations of the defect with the wall at one place, in our DFT code, with starts or steps proposed by the learned potential PET-MAD, 8 runs (240 atoms): 136 to 210 s each on 16 vCPUs (AMD EPYC).", "r²SCAN+rVV10 relaxations in our DFT code, where the defect's forms at the wall's places differed, from each other's: 10 s on 16 vCPUs (AMD EPYC).", "r²SCAN+rVV10 elastic bands of one step of the wall, in our DFT code, with starts or steps proposed by the learned potential PET-MAD, 5 runs (240 atoms): 1,171 to 2,243 s each on 16 vCPUs (AMD EPYC, Intel Xeon).", "r²SCAN+rVV10 single points in our DFT code, with a search for lower electronic states, 2 runs (240 atoms): 378 to 616 s each on 16 vCPUs (AMD EPYC).", "r²SCAN relaxation of the unit cell in our DFT code, with starts or steps proposed by the learned potential PET-MAD, and its Berry phases (4 atoms): 22 s on 8 vCPUs (AMD EPYC).", "r²SCAN single points in our DFT code, with a search for lower electronic states, 2 runs (240 atoms): 549 to 807 s each on 16 vCPUs (AMD EPYC, Intel Xeon).", "PBEsol relaxation of the unit cell in our DFT code, with starts or steps proposed by the learned potential PET-MAD, and its Berry phases (4 atoms): 20 s on 8 vCPUs (AMD EPYC).", "PBEsol single points in our DFT code, with a search for lower electronic states, 2 runs (240 atoms): 165 to 378 s each on 16 vCPUs (AMD EPYC).", "LDA relaxation of the unit cell in our DFT code, with starts or steps proposed by the learned potential PET-MAD, and its Berry phases (4 atoms): 17 s on 8 vCPUs (AMD EPYC).", "LDA single points in our DFT code, with a search for lower electronic states, 2 runs (240 atoms): 189 to 240 s each on 16 vCPUs (AMD EPYC).", "HSE06 relaxation of the unit cell in our DFT code, with starts or steps proposed by the learned potential PET-MAD (4 atoms): 19 s on 8 vCPUs (AMD EPYC).", "HSE06 single points in our DFT code, with a search for lower electronic states (240 atoms): 85 s on one H200.", "HSE06 single points in our DFT code, with a search for lower electronic states (240 atoms): 169 s on one H100."]}